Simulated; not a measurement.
{"formula": "C4H11N2O6P", "space_group": "P2_1", "property": "band gap", "method": {"name": "HSE06, without phonons or spin–orbit coupling, but for the values that name the coupling", "program": "dft", "known_error": "In our tests on crystals of molecules or rare-gas atoms, HSE06's gap was 2 to 4.6 eV narrower than our G₀W₀'s and 3.8 narrower than one measured band gap, though 0.3 above one edge of absorption."}, "notes": ["Coordinates of k are in the reciprocal axes of the conventional cell."], "values": {"band_gap_eV": 6.56, "gap_type": "indirect", "valence_top_at": "zone-boundary point k = (0, 0, 0.5)", "conduction_bottom_at": "Γ", "least_direct_gap_eV": 6.59, "least_direct_gap_at": "Γ", "band_gap_with_spin_orbit_eV": 6.56}, "structure": {"cell": {"a": 8.915, "b": 4.891, "c": 10.003, "beta": 91.61}, "sites": [["C", "2a", 0.0134, -0.0153, 0.1651], ["C", "2a", 0.1225, 0.6049, 0.6394], ["C", "2a", 0.1554, 0.1485, 0.1892], ["C", "2a", 0.2215, 0.5, 0.531], ["H", "2a", 0.0434, 0.7973, 0.1128], ["H", "2a", 0.0625, 0.6008, 0.9009], ["H", "2a", 0.0855, 0.2109, 0.6975], ["H", "2a", 0.1533, 0.4028, 0.4523], ["H", "2a", 0.246, 0.8575, 0.4152], ["H", "2a", 0.2848, 0.4105, 0.1023], ["H", "2a", 0.299, 0.3471, 0.5726], ["H", "2a", 0.3239, 0.1739, 0.8578], ["H", "2a", 0.3618, 0.8389, 0.5497], ["H", "2a", 0.3927, 0.6456, 0.4126], ["H", "2a", 0.4082, 0.6546, 0.9425], ["P", "2a", 0.4409, 1.0071, 0.815], ["O", "2a", 0.1005, 0.8515, 0.6569], ["O", "2a", 0.184, 0.3073, 0.0878], ["O", "2a", 0.2348, 0.1302, 0.2903], ["O", "2a", 0.3898, 0.705, 0.8464], ["O", "2a", 0.4203, 0.582, 0.1011], ["O", "2a", 0.4533, 0.0347, 0.6657], ["N", "2a", 0.0604, 0.4107, 0.7141], ["N", "2a", 0.3092, 0.724, 0.4735]], "relaxed_in": "r²SCAN+rVV10", "starting_structure": "a measured one from the Crystallography Open Database"}, "ground_state": {"method": "r²SCAN+rVV10", "program": "dft", "energy_above_hull_meV_per_atom": 155, "band_gap_eV": 5.35, "magnetic_order": "none"}, "notes_on_the_results": {"notes": ["Spin–orbit coupling doesn't change the gap in r²SCAN on this structure, and so is taken not to change HSE06's.", "The remaining notes are on the crystal's structure and ground state.", "Its volume ends 5% smaller than in the measured structure from which it began. The calculation leaves out thermal and zero-point expansion."]}, "run_times": {"this_property": ["HSE06 single point with band energies (48 atoms, 18 k-points, bands at 6 k-points): 27 s on 16 vCPUs (AMD EPYC).", "r²SCAN single point, 2 runs (48 atoms): 7 s (24 k-points) and 16 s (90 k-points) on 16 vCPUs (AMD EPYC).", "r²SCAN single point with band energies, 2 runs (48 atoms, 24 k-points): 14 s (bands at 11 k-points) and 26 s (bands at 61 k-points) on 16 vCPUs (AMD EPYC).", "r²SCAN+SOC single point with band energies (48 atoms, 24 k-points, with a search for the band edges over many further k-points): 1.7 min on 16 vCPUs (AMD EPYC).", "Together these used 51 vCPU-minutes.", "Of these, the runs added for a study of the band edges with spin–orbit coupling (methods run: r²SCAN, r²SCAN+SOC) used 43 vCPU-minutes.", "A calculation may also rest on runs that weren't added for it."]}}